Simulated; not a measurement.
{"formula": "Co2SeS3", "space_group": "P-3m1", "property": "one free layer's structure and bands, and the energy to peel it off the crystal", "method": {"name": "r²SCAN+rVV10", "program": "dft", "known_error": "Layers with moments or a Hubbard U are all but untested against measurement, and in our tests of r²SCAN+rVV10 on others its exfoliation energies lay within the wide scatter of measurements for three crystals and 35% under the one measurement for a fourth, and of gapless layers only graphene has been compared, whose work function it put 0.3 eV too low."}, "notes": ["Energies are for each Å² that the layer has in the crystal.", "The layer's values leave out spin–orbit coupling.", "r²SCAN can give a metal moments that the real one lacks, so the layer's may be false, and so may the bands that it has with them.", "The shortest contact between the crystal's layers is Se–S.", "The layer was relaxed with about 14 Å of vacuum between its images, keeping its symmetry, and wasn't tested for distortions or unstable vibrations. Its cell is converged to about 0.3% by its stress, with any steps made between relaxations in fixed cells.", "The space group and the ground state are the bulk crystal's, as are the sizes of the errors in the later notes, though their warnings about the method hold for the layer too."], "caution": "Some of these results are doubtful; see the notes after them.", "structure": {"free_layer": {"layer_group_in_its_standard_setting": "p-3m1", "cell": {"a": 6.397, "b": 6.397, "gamma": 120.0}, "columns": ["element", "x", "y", "height_Å", "moment_within_its_sphere_μB"], "atoms": [["Co", 0.0, 0.0, 0.0, -0.31], ["Co", 0.0, 0.5, 0.0, 0.28], ["Co", 0.5, 0.0, 0.0, 0.28], ["Co", 0.5, 0.5, 0.0, 0.28], ["Se", 0.3333, 0.6667, -1.464, -0.03], ["Se", 0.6667, 0.3333, 1.464, -0.03], ["S", 0.3335, 0.1668, -1.256, 0.04], ["S", 0.8332, 0.1668, -1.256, 0.04], ["S", 0.8332, 0.6665, -1.256, 0.04], ["S", 0.1668, 0.3335, 1.256, 0.04], ["S", 0.1668, 0.8332, 1.256, 0.04], ["S", 0.6665, 0.8332, 1.256, 0.04]], "relaxed_in": "r²SCAN+rVV10"}, "bulk_crystal": {"cell": {"a": 6.645, "c": 4.902}, "sites": [["Co", "1a", 0, 0, 0], ["Co", "3e", 0.5, 0, 0], ["Se", "2d", "1/3", "2/3", 0.276], ["S", "6i", 0.1676, 0.8324, 0.7671]], "relaxed_in": "r²SCAN+rVV10", "starting_structure": "a calculated one from the Alexandria database"}}, "values": {"exfoliation_energy_meV_per_Å2": 40.6, "exfoliation_energy_meV_per_atom": 130, "exfoliation_energy_without_relaxing_the_layer_meV_per_Å2": 51.9, "layer_band_gap_eV": 0.0, "layer_states_at_fermi_level_per_eV_per_atom": 0.65, "layer_work_function_eV": 6.05, "layer_magnetic_order": "ferrimagnetic", "layer_net_moment_μB_per_formula_unit": 0.38, "layer_thickness_between_outermost_nuclei_Å": 2.93, "layer_strain_when_freed_percent": {"least": -3.9, "greatest": -3.6}, "layer_spacing_in_the_crystal_Å": 4.9, "shortest_contact_between_layers_Å": 3.07}, "ground_state": {"method": "r²SCAN+rVV10", "program": "dft", "energy_above_hull_meV_per_atom": 116, "magnetic_order": "none"}, "notes_on_the_results": {"notes": ["Those differ slightly, which adds to the error of any difference between the runs, and can by itself fail a check.", "Unlike the crystal, the free layer has moments, from a start with parallel spins, which alone was tried.", "The remaining notes are on the crystal's structure and ground state.", "The crystal's relaxation moved far from the starting structure.", "The crystal's relaxation began in space group C2/m with 12 atoms in the primitive cell, and ended within 0.03 Å of the higher symmetry of space group P-3m1."]}, "run_times": {"this_property": ["r²SCAN+rVV10 single point, 11 runs (12 atoms): from 9 s (81 k-points, spin-polarised, cell with vacuum) to 45 s (1,134 k-points) on 16 vCPUs, summing to 5.5 min.", "r²SCAN+rVV10 relaxation in a fixed cell, 5 runs (12 atoms, 81 k-points, spin-polarised, cell with vacuum): from 13 s to 17 s (both of those: 4 steps) on 16 vCPUs (AMD EPYC), summing to 74 s.", "r²SCAN+rVV10 relaxation in a fixed cell (12 atoms, 81 k-points, spin-polarised, cell with vacuum, 4 steps): 3.4 min on 16 vCPUs (Intel Xeon).", "r²SCAN+rVV10 single point with band energies (12 atoms, 81 k-points, bands at 54 k-points, spin-polarised, cell with vacuum): 21 s on 16 vCPUs (Intel Xeon).", "Together these used 2.8 vCPU-hours."]}}